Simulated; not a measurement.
{"formula": "AgGaS2", "space_group": "I-42d", "property": "core-level shift in X-ray photoemission", "of": {"line": "Ga 2p", "reference": "gallium, in space group 64"}, "method": {"name": "r²SCAN without spin–orbit coupling, with a core electron taken out of one atom in a supercell of 64 atoms, and the valence electrons relaxed (ΔSCF). Our own script subtracts the reference crystal's result", "program": "VASP 6.6.1, with our DFT code and pydefect 0.10.1 for a charged supercell's images", "known_error": "In our tests on 31 lines of mostly covalent crystals with a gap and no oxygen or halogen, it missed the measured shifts by 0.3 eV on average, usually too high, and by about 0.9 in diamond, AlN and ZnS, while in ionic oxides most shifts were about 1 eV too high."}, "notes": ["The hole leaves the supercell charged. The screening part includes a correction of +0.30 eV for its periodic images, with the electrons' permittivity of 6.0 to 6.3 that our DFT code gives in r²SCAN.", "Counted from the valence band's top, as the known error's measurements of such crystals are too, a shift tells as much of that top as of the atom's charge. Counted from the Fermi level, as most spectra are, the line would lie higher by up to that top's real distance from the conduction band. The top is r²SCAN's, whose error differs between kinds of state, so a small shift between two crystals with unlike tops may be the functional's.", "A positive shift is a higher binding energy than the reference's. The initial-state part is from the level's depth in the ground state, and the screening part is positive where the hole is screened less well than in the reference. Satellites, vibrations and surfaces are left out.", "The level's depth is from the crystal's own cell, and the screening part from two runs of the supercell with the same settings, with the hole and without. There the hole's atom is a species of its own, and the others may have softer PAW files.", "The reference was calculated at its measured structure.", "The remaining notes are on the crystal's structure and ground state.", "r²SCAN puts Cu's and Ag's filled d levels too high, so such a compound's gap is typically 0.6 to 1.1 eV too narrow, and can close."], "structure": {"cell": {"a": 5.756, "c": 10.392}, "sites": [["Ag", "4a", 0, 0, 0], ["Ga", "4b", 0, 0, 0.5], ["S", "8d", 0.2893, 0.25, 0.125]], "relaxed_in": "r²SCAN", "starting_structure": "a calculated one from the Materials Project"}, "values": {"binding_energy_from_the_valence_band_top_eV": 1116.95, "binding_energy_shift_eV": 0.55, "initial_state_part_eV": -0.48, "screening_part_eV": 1.03, "counted_from": "the valence band's top", "reference_counted_from": "the Fermi level"}, "ground_state": {"method": "r²SCAN", "program": "our DFT code", "energy_above_hull_meV_per_atom": 0, "magnetic_order": "none"}, "notes_on_the_results": {"notes": ["The remaining notes are on the crystal's structure and ground state.", "The crystal's relaxation began in space group Cc with 8 atoms in the primitive cell, and ended within 0.03 Å of the higher symmetry of space group I-42d."]}, "run_times": {"this_property": ["Our DFT code, r²SCAN DFPT permittivity and Born charges with their ground state (8 atoms, 5×5×5 k-mesh, 6×6×6 k-mesh for the field's response in a reduced basis): 55 s on 16 vCPUs (AMD EPYC).", "pydefect, image-charge correction: 1 s on 4 vCPUs (Intel Xeon).", "Its runs, timed or not, include those on its reference."]}}